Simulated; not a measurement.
{"formula": "Ba3CuPtO6", "space_group": "C2/c", "property": "infrared spectrum", "method": {"name": "r²SCAN, from the harmonic vibrations at Γ and the Born charges, with those charges from Berry phases, and with the electronic permittivity in HSE06", "program": "dft", "known_error": "In our tests of r²SCAN on 200 measured infrared and Raman lines of 41 crystals, half of the frequencies were within 1.6% and nine in ten within 7%, soft ones worst, but no intensity was compared with a measurement; none of those tests was on a magnet."}, "notes": ["In our tests HSE06's electronic permittivity was 5% below the measured one in MnO, and 7 to 25% below PBEsol+U's in four oxides.", "By symmetry, the optical modes are 14Ag + 16Bg, seen in Raman spectra alone; and 16Au + 17Bu, seen in infrared spectra alone.", "Only a few kinds of bond are examined in naming a mode's motion, so it may also stretch others.", "The lines are at their harmonic, transverse frequencies. Stability away from Γ wasn't calculated. Intensities are areas, averaged over directions and for a mole of the formula as it's written. A relative one has the largest as 100, and is null where symmetry forbids the line. Brackets give the direction of the field that is absorbed. Only the main shares of the kinetic energy are given.", "The values leave out spin–orbit coupling.", "The remaining notes are on the crystal's structure and ground state.", "r²SCAN can choose the wrong magnetic order, or give one to a crystal that really has none."], "caution": "The crystal's structure or ground state is in some doubt; see the notes after the results.", "structure": {"cell": {"a": 9.676, "b": 10.235, "c": 6.987, "beta": 93.34}, "sites": [["Ba", "4e", 0, 0.1, 0.25], ["Ba", "8f", 0.1822, 0.4246, 0.3781], ["Cu", "4e", 0, 0.6967, 0.25], ["Pt", "4c", 0.25, 0.25, 0], ["O", "8f", 0.0586, 0.3301, 0.0255], ["O", "8f", 0.1495, 0.0791, 0.9257], ["O", "8f", 0.2041, 0.312, 0.7251]], "relaxed_in": "r²SCAN", "starting_structure": "a guess, made by putting other elements into another crystal's structure, and relaxing or resizing it with learned potentials"}, "values": {"infrared_active_lines": 33, "strongest_line_cm-1": 438, "its_intensity_km_per_mol": 1002, "total_intensity_km_per_mol": 6282, "highest_polar_longitudinal_frequency_cm-1": 599, "lines": [{"frequency_cm-1": 81, "symmetry": "Bu (⊥ b)", "relative_intensity": 0, "raman_active": false, "kinetic_energy": "Ba 96%"}, {"frequency_cm-1": 82, "symmetry": "Au (∥ b)", "relative_intensity": 0, "raman_active": false, "kinetic_energy": "Ba 94%"}, {"frequency_cm-1": 82, "symmetry": "Bg", "relative_intensity": null, "raman_active": true, "kinetic_energy": "Ba 96%"}, {"frequency_cm-1": 84, "symmetry": "Bu (⊥ b)", "relative_intensity": 3, "raman_active": false, "kinetic_energy": "Ba 82%"}, {"frequency_cm-1": 87, "symmetry": "Ag", "relative_intensity": null, "raman_active": true, "kinetic_energy": "Ba 98%"}, {"frequency_cm-1": 89, "symmetry": "Bg", "relative_intensity": null, "raman_active": true, "kinetic_energy": "Ba 96%"}, {"frequency_cm-1": 95, "symmetry": "Ag", "relative_intensity": null, "raman_active": true, "kinetic_energy": "Ba 94%"}, {"frequency_cm-1": 99, "symmetry": "Ag", "relative_intensity": null, "raman_active": true, "kinetic_energy": "Ba 75%, Cu 20%"}, {"frequency_cm-1": 105, "symmetry": "Bu (⊥ b)", "relative_intensity": 11, "raman_active": false, "kinetic_energy": "Ba 58%, Pt 24%"}, {"frequency_cm-1": 109, "symmetry": "Bu (⊥ b)", "relative_intensity": 2, "raman_active": false, "kinetic_energy": "Pt 56%, Ba 27%, O 16%"}, {"frequency_cm-1": 115, "symmetry": "Au (∥ b)", "relative_intensity": 0, "raman_active": false, "kinetic_energy": "Pt 52%, Ba 35%"}, {"frequency_cm-1": 115, "symmetry": "Bg", "relative_intensity": null, "raman_active": true, "kinetic_energy": "Ba 95%"}, {"frequency_cm-1": 124, "symmetry": "Au (∥ b)", "relative_intensity": 10, "raman_active": false, "kinetic_energy": "Ba 63%, Pt 30%"}, {"frequency_cm-1": 127, "symmetry": "Bg", "relative_intensity": null, "raman_active": true, "kinetic_energy": "Ba 50%, Cu 33%, O 17%"}, {"frequency_cm-1": 128, "symmetry": "Au (∥ b)", "relative_intensity": 14, "raman_active": false, "kinetic_energy": "Ba 63%, Pt 22%"}, {"frequency_cm-1": 132, "symmetry": "Ag", "relative_intensity": null, "raman_active": true, "kinetic_energy": "Ba 65%, Cu 27%"}, {"frequency_cm-1": 133, "symmetry": "Bg", "relative_intensity": null, "raman_active": true, "kinetic_energy": "Ba 93%"}, {"frequency_cm-1": 141, "symmetry": "Bu (⊥ b)", "relative_intensity": 35, "raman_active": false, "kinetic_energy": "Ba 49%, Pt 34%"}, {"frequency_cm-1": 143, "symmetry": "Au (∥ b)", "relative_intensity": 2, "raman_active": false, "kinetic_energy": "Cu 56%, Ba 28%"}, {"frequency_cm-1": 148, "symmetry": "Bu (⊥ b)", "relative_intensity": 0, "raman_active": false, "kinetic_energy": "Ba 72%, Pt 20%"}, {"frequency_cm-1": 150, "symmetry": "Ag", "relative_intensity": null, "raman_active": true, "kinetic_energy": "Ba 55%, Cu 40%"}, {"frequency_cm-1": 156, "symmetry": "Au (∥ b)", "relative_intensity": 7, "raman_active": false, "kinetic_energy": "Ba 42%, Pt 37%"}, {"frequency_cm-1": 157, "symmetry": "Bg", "relative_intensity": null, "raman_active": true, "kinetic_energy": "Ba 57%, Cu 25%, O 18%"}, {"frequency_cm-1": 174, "symmetry": "Au (∥ b)", "relative_intensity": 4, "raman_active": false, "kinetic_energy": "Pt 63%, Ba 19%"}, {"frequency_cm-1": 181, "symmetry": "Bg", "relative_intensity": null, "raman_active": true, "kinetic_energy": "O 53%, Cu 43%"}, {"frequency_cm-1": 185, "symmetry": "Bu (⊥ b)", "relative_intensity": 0, "raman_active": false, "kinetic_energy": "Cu 66%, Pt 19%"}, {"frequency_cm-1": 195, "symmetry": "Bg", "relative_intensity": null, "raman_active": true, "kinetic_energy": "O 96%"}, {"frequency_cm-1": 204, "symmetry": "Ag", "relative_intensity": null, "raman_active": true, "kinetic_energy": "O 96%"}, {"frequency_cm-1": 232, "symmetry": "Ag", "relative_intensity": null, "raman_active": true, "kinetic_energy": "O 89%"}, {"frequency_cm-1": 251, "symmetry": "Bg", "relative_intensity": null, "raman_active": true, "kinetic_energy": "O 60%, Cu 35%"}, {"frequency_cm-1": 256, "symmetry": "Bu (⊥ b)", "relative_intensity": 18, "raman_active": false, "kinetic_energy": "Cu 56%, O 24%, Pt 19%"}, {"frequency_cm-1": 273, "symmetry": "Ag", "relative_intensity": null, "raman_active": true, "kinetic_energy": "O 100%", "motion": "stretches Cu–O"}, {"frequency_cm-1": 281, "symmetry": "Bu (⊥ b)", "relative_intensity": 2, "raman_active": false, "kinetic_energy": "O 96%"}, {"frequency_cm-1": 294, "symmetry": "Au (∥ b)", "relative_intensity": 0, "raman_active": false, "kinetic_energy": "O 99%"}, {"frequency_cm-1": 294, "symmetry": "Bg", "relative_intensity": null, "raman_active": true, "kinetic_energy": "O 93%"}, {"frequency_cm-1": 316, "symmetry": "Ag", "relative_intensity": null, "raman_active": true, "kinetic_energy": "O 98%"}, {"frequency_cm-1": 324, "symmetry": "Bu (⊥ b)", "relative_intensity": 24, "raman_active": false, "kinetic_energy": "O 84%"}, {"frequency_cm-1": 327, "symmetry": "Au (∥ b)", "relative_intensity": 17, "raman_active": false, "kinetic_energy": "O 93%"}, {"frequency_cm-1": 332, "symmetry": "Au (∥ b)", "relative_intensity": 5, "raman_active": false, "kinetic_energy": "O 98%", "motion": "stretches Cu–O"}, {"frequency_cm-1": 337, "symmetry": "Bg", "relative_intensity": null, "raman_active": true, "kinetic_energy": "O 95%"}, {"frequency_cm-1": 340, "symmetry": "Bu (⊥ b)", "relative_intensity": 7, "raman_active": false, "kinetic_energy": "O 92%"}, {"frequency_cm-1": 358, "symmetry": "Bu (⊥ b)", "relative_intensity": 8, "raman_active": false, "kinetic_energy": "O 88%"}, {"frequency_cm-1": 360, "symmetry": "Ag", "relative_intensity": null, "raman_active": true, "kinetic_energy": "O 96%"}, {"frequency_cm-1": 366, "symmetry": "Bg", "relative_intensity": null, "raman_active": true, "kinetic_energy": "O 74%, Cu 25%", "motion": "stretches Cu–O"}, {"frequency_cm-1": 370, "symmetry": "Au (∥ b)", "relative_intensity": 24, "raman_active": false, "kinetic_energy": "O 90%"}, {"frequency_cm-1": 373, "symmetry": "Au (∥ b)", "relative_intensity": 0, "raman_active": false, "kinetic_energy": "O 95%"}, {"frequency_cm-1": 406, "symmetry": "Bu (⊥ b)", "relative_intensity": 38, "raman_active": false, "kinetic_energy": "O 85%", "motion": "stretches Cu–O"}, {"frequency_cm-1": 427, "symmetry": "Bg", "relative_intensity": null, "raman_active": true, "kinetic_energy": "O 82%, Cu 17%", "motion": "stretches Cu–O"}, {"frequency_cm-1": 438, "symmetry": "Bu (⊥ b)", "relative_intensity": 100, "raman_active": false, "kinetic_energy": "O 85%", "motion": "stretches Cu–O"}, {"frequency_cm-1": 460, "symmetry": "Ag", "relative_intensity": null, "raman_active": true, "kinetic_energy": "O 100%", "motion": "stretches Cu–O"}, {"frequency_cm-1": 475, "symmetry": "Bu (⊥ b)", "relative_intensity": 75, "raman_active": false, "kinetic_energy": "O 85%, Pt 15%", "motion": "stretches Pt–O"}, {"frequency_cm-1": 477, "symmetry": "Au (∥ b)", "relative_intensity": 36, "raman_active": false, "kinetic_energy": "O 87%", "motion": "stretches Pt–O"}, {"frequency_cm-1": 493, "symmetry": "Au (∥ b)", "relative_intensity": 14, "raman_active": false, "kinetic_energy": "O 98%", "motion": "stretches Cu–O"}, {"frequency_cm-1": 501, "symmetry": "Au (∥ b)", "relative_intensity": 35, "raman_active": false, "kinetic_energy": "O 88%", "motion": "stretches Pt–O"}, {"frequency_cm-1": 506, "symmetry": "Bu (⊥ b)", "relative_intensity": 41, "raman_active": false, "kinetic_energy": "O 91%", "motion": "stretches Pt–O"}, {"frequency_cm-1": 531, "symmetry": "Bu (⊥ b)", "relative_intensity": 67, "raman_active": false, "kinetic_energy": "O 90%", "motion": "stretches Pt–O"}, {"frequency_cm-1": 537, "symmetry": "Au (∥ b)", "relative_intensity": 27, "raman_active": false, "kinetic_energy": "O 91%", "motion": "stretches Pt–O"}, {"frequency_cm-1": 539, "symmetry": "Ag", "relative_intensity": null, "raman_active": true, "kinetic_energy": "O 100%", "motion": "stretches Pt–O"}, {"frequency_cm-1": 545, "symmetry": "Bg", "relative_intensity": null, "raman_active": true, "kinetic_energy": "O 100%", "motion": "stretches Pt–O"}, {"frequency_cm-1": 553, "symmetry": "Ag", "relative_intensity": null, "raman_active": true, "kinetic_energy": "O 100%", "motion": "stretches Pt–O"}, {"frequency_cm-1": 565, "symmetry": "Bg", "relative_intensity": null, "raman_active": true, "kinetic_energy": "O 100%", "motion": "stretches Pt–O"}, {"frequency_cm-1": 578, "symmetry": "Bg", "relative_intensity": null, "raman_active": true, "kinetic_energy": "O 99%", "motion": "stretches Pt–O"}, {"frequency_cm-1": 589, "symmetry": "Ag", "relative_intensity": null, "raman_active": true, "kinetic_energy": "O 100%", "motion": "stretches Pt–O"}]}, "ground_state": {"method": "r²SCAN", "program": "dft", "energy_above_hull_meV_per_atom": 0, "magnetic_order": "antiferromagnetic"}, "notes_on_the_results": {"notes": ["The Born charges, as means over directions and each element's atoms, are 2.90 for Ba, 1.63 for Cu, 2.42 for Pt and −2.12 for O. A line's dipole needn't follow from the mean Born charges, since their principal values run from 2.20 to 3.42 for Ba, from 0.45 to 3.18 for Cu, from 1.44 to 3.45 for Pt and from −3.24 to −1.26 for O.", "The remaining notes are on the crystal's structure and ground state.", "Without a U, the gap in r²SCAN of a compound with moments on an open d shell can be several times too narrow."]}, "run_times": {"this_property": ["r²SCAN finite-difference Γ-point phonons with their ground state (22 atoms, 75 k-points, spin-polarised): 29 min on 16 vCPUs (Intel Xeon).", "r²SCAN single point with Berry-phase polarisation, 34 runs (22 atoms, 6×6×6 k-mesh, spin-polarised): 29 s to 4.1 min each on 16 vCPUs, summing to 57 min.", "HSE06 single point (22 atoms, 30 k-points, spin-polarised): 68 s on 16 vCPUs (AMD EPYC).", "HSE06 DFPT permittivity and Born charges with their ground state (22 atoms, 30 k-points, further k-points of its own for the field's response, spin-polarised): 12 min on 32 vCPUs (AMD EPYC).", "Together these used 29 vCPU-hours."]}}